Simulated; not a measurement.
{"formula": "YSc2In3Se6", "space_group": "C2/m", "property": "point defect", "of": {"defect": "In on Y's site"}, "method": {"name": "r²SCAN+rVV10 supercell at one k-point, searched from several starting structures in PBEsol, corrected for its size, and set against HSE06's band edges", "program": "VASP 6.6.1, with our DFT code for the band edges and the permittivity, and pydefect 0.10.1 for the correction"}, "notes": ["Charges from +2 to −2 were calculated, in a supercell of 48 atoms whose images lie 11.2 Å apart. There, at one mean-value k-point, away from Γ, VASP relaxed 16 defect structures with PBEsol, and then, with r²SCAN+rVV10, the best at each charge that the defect held. A relaxation stops, often at its first step in the second functional, once it is predicted to gain under 4 meV more in the first or 8 meV in the second, and that gain is counted. One that runs out of steps may have up to 50 meV left. The size correction (after Kumagai and Oba) uses a static permittivity of 30 to 54 by axis.", "An electron that might trap itself beside it wasn't sought. Only the nearest neighbours are listed, so longer bonds may be left out."], "caution": "Some of these results are doubtful; see the notes after them.", "structure": {"cell": {"a": 6.879, "b": 11.895, "c": 7.959, "beta": 106.67}, "sites": [["Y", "2a", 0, 0, 0], ["Sc", "4g", 0, 0.3332, 0], ["In", "2d", 0, 0.5, 0.5], ["In", "4h", 0, 0.1625, 0.5], ["Se", "4i", 0.2799, 0, 0.7994], ["Se", "8j", 0.2414, 0.1733, 0.2053]], "relaxed_in": "r²SCAN+rVV10", "starting_structure": "a calculated one from the Alexandria database"}, "values": {"host_band_gap_eV": 0.73, "stable_charges": [0, -2], "further_charges_may_be_stable": true, "transition_levels": [{"charges": "0/-2", "above_valence_band_eV": 0.12, "below_conduction_band_eV": 0.61}], "formation_energy_with_fermi_level_at_valence_band_top_eV": {"0": 0.51, "-1": 0.63, "-2": 0.75}, "formation_energy_with_fermi_level_in_mid_gap_eV": 0.02, "growth_for_these_energies": {"favours_the_defect": "most", "chemical_potentials_from_elements_at_0_K_eV": {"In": 0.0, "Y": -3.52}, "in_equilibrium_with": ["the phases into which the crystal would decompose, in its place", "elemental In", "solid InSe from the Materials Project", "solid Y₂Se₃ from the Materials Project"]}}, "ground_state": {"method": "r²SCAN+rVV10", "program": "our DFT code", "energy_above_hull_meV_per_atom": 40, "magnetic_order": "none"}, "notes_on_the_results": {"notes": ["Aligned by the mean electrostatic potential, HSE06's valence-band top lies 0.09 eV below r²SCAN+rVV10's, and its conduction-band bottom 0.18 eV above r²SCAN+rVV10's, whose gap is 0.46 eV with the supercell's settings. Unless it is said below, a deep level stays put while those edges move, so its depth changes by that edge's shift.", "The level (0/−2) takes more than one electron at once, but there the charge −1 lies 0.00 eV higher, so near that a negative U isn't shown.", "At a charge of 0, it has 6 Se at 2.78 to 2.82 Å, where Y had 6 Se at 2.84 Å. At a charge of −2, it has 6 Se at 2.91 to 2.97 Å, where Y had 6 Se at 2.84 Å.", "These energies put the crystal 40 meV per atom above its competing phases of other formulas, so it is taken as level with them, which narrows the chemical potentials' range or fixes them.", "With the Fermi level less than 0.35 eV below the conduction-band bottom its energy is below zero, so it would form until it had pushed the Fermi level back.", "The remaining notes are on the crystal's structure and ground state.", "In r²SCAN+rVV10, a gap as narrow as this crystal's is often half the real one, or less."], "on_the_method": {"known_error": "This sort of defect wasn't checked systematically, but donors' levels deeper than 0.1 eV were 0.4 eV from measured ones on average, and anion vacancies' 0.6 eV; formation energies were 0.5 eV off for Schottky and Frenkel pairs, nearly all in halides, and a like calculation of neutral oxygen vacancies was 0.8 eV off."}}, "run_times": {"this_property": ["Our DFT code, r²SCAN single point (12 atoms, 30 k-points): 13 s on 4 vCPUs (AMD EPYC).", "Our DFT code, r²SCAN single point (12 atoms, 160 k-points): 11 s on 16 vCPUs (AMD EPYC).", "Our DFT code, r²SCAN single point with band energies, 2 runs (12 atoms, 84 k-points): 10 s (bands at 36 k-points) and 17 s (bands at 135 k-points) on 16 vCPUs (AMD EPYC).", "Our DFT code, HSE06 single point with band energies (12 atoms, 48 k-points, bands at 4 k-points): 3.6 min on 16 vCPUs (AMD EPYC).", "Our DFT code, r²SCAN single point with band energies (12 atoms, 63 k-points, bands at 4 k-points): 14 s on 4 vCPUs (AMD EPYC).", "Our DFT code, r²SCAN DFPT Γ-point phonons, permittivity and Born charges with their ground state (12 atoms, 84 k-points, 525-point k-mesh for the density and further k-points of its own for the field's response): 5.2 min on 16 vCPUs (AMD EPYC).", "pydefect, finite-size charge corrections, 15 runs: 2 to 3 s each on 4 vCPUs, summing to 32 s.", "Its runs, timed or not, include those on the perfect crystal, and any on an element, but not those behind its hull of competing phases."]}}